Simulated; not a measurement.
{"formula": "KPb2BiCl8", "space_group": "P2/m", "property": "Bader charges", "method": {"name": "r²SCAN+rVV10, with Bader's analysis of the density", "program": "our DFT code", "known_error": "In our tests on over 100 crystals, our DFT code's and VASP's mean charges of an element differed by 0.01 e in the median, and by about 0.3 e at most, in perchlorates, where our DFT code's match a calculation with all the electrons."}, "notes": ["A Bader charge is not an oxidation state: in a salt it's usually smaller, and in an alloy it also counts how the atoms share the space.", "Our own script averages the atoms' charges, and gives any maximum of the density on a bond between two like atoms of a non-metal or metalloid to those atoms.", "The values leave out spin–orbit coupling.", "The remaining notes are on the crystal's structure and ground state.", "Without spin–orbit coupling, the gap in r²SCAN+rVV10 of a compound of Pb, Bi or Po can be far wider than the real one, as it is in PbTe and Bi₂Te₃.", "With spin–orbit coupling a gap in r²SCAN+rVV10 is usually too narrow, so it needn't be nearer the real one than the gap without."], "values": {"mean_charges_e": {"K": 0.86, "Pb": 1.36, "Bi": 1.78, "Cl": -0.67}, "mean_basin_volumes_Å3": {"K": 20.9, "Pb": 24.8, "Bi": 20.4, "Cl": 34.8}}, "structure": {"cell": {"a": 6.539, "b": 8.767, "c": 6.617, "beta": 90.36}, "sites": [["K", "1a", 0, 0, 0], ["Pb", "2l", 0.5, 0.247, 0.5], ["Bi", "1b", 0, 0.5, 0], ["Cl", "2m", 0.2604, 0, 0.6249], ["Cl", "2n", 0.2309, 0.5, 0.6568], ["Cl", "4o", 0.2497, 0.2763, 0.1407]], "relaxed_in": "r²SCAN+rVV10", "starting_structure": "a calculated one from the Alexandria database"}, "ground_state": {"method": "r²SCAN+rVV10", "program": "our DFT code", "energy_above_hull_meV_per_atom": 65, "magnetic_order": "none"}, "notes_on_the_results": {"notes": ["The basins leave out 3% of the cell, where the density is under 0.001 electrons per bohr³."]}, "run_times": {"this_property": ["Our DFT code, r²SCAN+rVV10 single point with Bader charges (12 atoms, 96 k-points): 78 s on 16 vCPUs (Intel Xeon)."]}}